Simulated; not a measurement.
{"formula": "DyRuB2", "space_group": "Pnma", "property": "optical response and colour of a metal", "method": {"name": "r²SCAN", "program": "our DFT code", "known_error": "In our tests on 21 metals, its reflectance near 633 nm missed the measured one by 4 percentage points in the median, but by 19 to 28 in copper, TiN and AuAl₂, and in an earlier test by 38 in VN."}, "notes": ["The spectrum is that of independent particles, without local fields or spin–orbit coupling. The free electrons' damping isn't calculated, but taken as 0.1 eV. The transitions between bands are smeared by 0.1 eV, and their lifetimes, which would smooth peaks and dips, are left out.", "A reflectance is a flat surface's at normal incidence, and the colour is that of its mirror reflection in daylight. They and ε are means over polarisations. The film is free-standing and has that mean ε, and the sunlight is AM1.5G. The sphere is far smaller than the wavelength, and a value for a range is a mean over photon energy. The dip is the lowest clear local minimum from 390 to 750 nm, and its place is only rough.", "The 4f electrons of Dy are held in the core, so every transition from or to them is missing.", "The lowest plasmon is taken as the first energy at which ε₁ rises through zero with an ε₂ under 2, or under 5 if that zero is sharp. The strongest peak of energy loss can lie far higher. Over 8 eV ε₁ often grazes zero, so the plasmon can be many eV wide, and another zero could have counted. Its energy hasn't been tested against measurement.", "The remaining notes are on the crystal's structure and ground state.", "Dy is calculated as trivalent, with its 4f electrons held in the core, so their moment and levels are left out. Its PAW file is pslibrary's, regenerated with an added f projector that was set by agreement with VASP."], "values": {"unscreened_plasma_energy_of_free_electrons_eV": 2.32, "least_unscreened_plasma_energy_over_polarisations_eV": 2.2, "polarisation_of_plasmon_and_onset": "none, as they are those of the mean ε", "lowest_plasmon_eV": 19.28, "interband_onset_eV": null, "reflectance_percent": {"450 nm": 42, "550 nm": 52, "633 nm": 52, "650 nm": 51}, "permittivity_at_633_nm": {"ε1": 8.2, "ε2": 23}, "dip_in_reflectance": {"wavelength_nm": 440, "reflectance_percent": 42}, "interband_ε2": {"0.5 eV": 42, "0.75 eV": 23, "1 eV": 18, "1.25 eV": 19, "1.5 eV": 24, "2 eV": 23, "3 eV": 15, "5 eV": 10}, "colour_CIELAB": {"L*": 76, "a*": -1, "b*": 9, "C*": 9}, "sunlight_absorbed_by_an_opaque_piece_percent": 50, "daylight_through_a_10_nm_film_percent": 24, "width_of_hyperbolic_range_eV": 0.0, "absorption_of_a_small_sphere_in_water_um2_per_um3": {"400 to 700 nm": 13, "700 to 1350 nm": 4.5}, "mean_interband_ε2_from_800_to_2500_nm": 23}, "structure": {"cell": {"a": 5.878, "b": 5.3, "c": 6.344}, "sites": [["Dy", "4c", 0.0095, 0.25, 0.1631], ["Ru", "4c", 0.1823, 0.25, 0.682], ["B", "8d", 0.1308, 0.5843, 0.4605]], "relaxed_in": "r²SCAN", "starting_structure": "a calculated one from the Materials Project"}, "ground_state": {"method": "r²SCAN", "program": "our DFT code", "energy_above_hull_meV_per_atom": 0, "magnetic_order_without_4f_moments": "none"}, "notes_on_the_results": {"notes": ["The free electrons' plasma energy is 2.32 eV (2.3 along a, 2.4 along b and 2.2 along c). The mean ε₁ first rises through zero at 0.77 eV, but with an ε₂ of 23 that is too damped to count as a plasmon. The lowest zero that is sharp, or has little loss, is the plasmon at 19.28 eV.", "Up to 8 eV, the mean ε₂ of the transitions between bands has a local peak of 24 at 1.5 eV. It is already over 1 at 0.3 eV, the lowest energy that is looked at, so no onset is given. A clear window, in which it stays under 1 just above the plasmon, is looked for only where the plasmon lies under 5 eV.", "At 633 nm, depending on the polarisation, it reflects 48% along a, 55% along b and 53% along c, a contrast of 7 points.", "The absorption of a small sphere of it in water has no strong, clear peak between 0.5 and 5 eV, but rises to 46 μm² per μm³ by 5 eV. The sphere's plasmon needs ε₁ near −3.5 and a small ε₂.", "From 6.10 eV to 7.65 eV, ε₁ is negative for one polarisation and positive for another, and that is the widest of several such stretches. But to count as hyperbolic it has to be larger in size than ε₂ in both, and no such range is 0.05 eV wide. Within that stretch it comes nearest at 6.60 eV, where ε is −1.1 + 6.8i along a, 0.81 + 7.1i along b and −0.40 + 8.1i along c."]}, "run_times": {"this_property": ["Our DFT code, r²SCAN single point with independent-particle optics (16 atoms, 300 k-points, 104 empty bands): 50 min on 4 vCPUs (AMD EPYC)."]}}